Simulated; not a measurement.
{"molecule": "IrF(CO)", "what": "How carbonylfluoroiridium ionises, takes up an electron and breaks into ions, in the gas", "formula": "CFIrO", "ligands": {"CO": "carbonyl"}, "about": "Each species is calculated as one molecule in vacuum, in its lowest form found. Molecules are chosen to fill series, and some have never been made.", "series": ["The ions of MF(CO), in the gas", "The ions of Ir(CO)X, in the gas", "The ions of IrF(CO)ₙ, in the gas", "Ions by the loss of F from MF(CO), in the gas", "Ions by the loss of X from Ir(CO)X, in the gas", "Ions by the loss of F from IrF(CO)ₙ, in the gas", "Ions by the loss of CO from MF(CO), in the gas", "Ions by the loss of CO from Ir(CO)X, in the gas", "Ions by the loss of CO from IrF(CO)ₙ, in the gas"], "method": {"program": "PySCF 2.15.1, with density fitting. Our own code converges most of its orbitals, by direct minimisation, moves the atoms, and does some of its sums in a faster order.", "structures": "Relaxed in ωB97X-D3(BJ) and def2-TZVP (def2-SVP on C and H past 12 atoms), with core potentials beyond Kr, and with diffuse s and p functions for an anion. Differences of its forces gave the harmonic vibrations. Hirshfeld's charges and spins rest on spherical, spin-restricted Hartree–Fock atoms in their ground configurations, with fractional fillings.", "search": "A neutral's shapes, conformers and spins were searched with the learned potential OrbMol-v2, and then with DFT. Each ion was relaxed in its likely spins, first in def2-SVP, from the neutral's structure, from forms that the potential proposed and, with up to 8 atoms, from stretched and bent ones. It's the lowest form that any start reached, even if its bonds changed. Other isomers weren't searched for, and may lie lower.", "energies": "Differences of single points on those structures, with all electrons and scalar relativity (X2C), in x2c-TZVPPall with diffuse s, p and d functions (on H, x2c-TZVPall with a diffuse s). Each electronic state is the lowest found in ωB97X-D3(BJ), and the other methods start from it. Open shells are unrestricted, and so is a singlet where that was found to lower it. The main method is ωB97M-V, whose VV10 term is added after convergence, and B2GP-PLYP is a double hybrid. Each species has the spin that is lowest in ωB97M-V, unless all three other functionals put another lower. PBE0, and r²SCAN more so, tend to spread a hole or an extra electron too widely, which makes such ions too stable. An anion counts only if it holds its electron, in ωB97M-V and at its own structure, since the energy of one that doesn't depends on the basis.", "CCSD(T)": "On BHandHLYP's determinant of the same state, in x2c-QZVPPall with diffuse s to f functions (on H, x2c-TZVPPall with diffuse s and p). The empty orbitals are cut to the natural ones with fillings over about 10⁻⁴, and MP2 adds the rest. The valence is correlated, with the outer core of groups 1 to 12 and the filled d shell of groups 13 and 14. It isn't extrapolated to a complete basis.", "shared_terms": "Every method's value includes the same spin–orbit shift, from two-component X2C with Boettger's screening, in a split-valence basis, with 30% exact and 70% non-collinear Slater exchange, whose spin part is scaled where a transition metal's spin would otherwise change. In tests that scaling itself lowered a state by up to 0.14 eV (2% of an ionisation energy), and which states had it isn't recorded. The shift can also miss much of a degenerate level's lowering, which matters most in small radicals of heavy metals. Adiabatic values and thresholds are for 0 K, with the same unscaled zero-point energies. Vertical ones have none. An affinity is positive where the anion lies below the neutral.", "neutrals_whose_search_was_refined_in_PBE0-D3(BJ)_in_dft": ["IrF", "CO"]}, "checks_against_measurements": ["On 24 measured vertical ionisation energies of transition metals' compounds (d⁰ and d¹⁰ halides and oxides, metallocenes and two carbonyls), ωB97M-V is off by a mean of 0.22 eV (2.3%), which passes the limit of 5% that was set beforehand, as do its trends. It had no case like this one, so this counts as unchecked.", "On 23 measured adiabatic ionisation energies of transition metals' compounds (small oxides, carbonyls, Cp compounds and three monofluorides), ωB97M-V is off by a mean of 0.22 eV (2.9%), which passes the limit of 5% that was set beforehand, as do its trends. It had no case like this one, so this counts as unchecked.", "On 36 measured adiabatic electron affinities of transition metals' compounds (mostly oxides and carbonyls, with only two halides), ωB97M-V is off by a mean of 0.20 eV (9.8%), which passes the limit of 12% that was set beforehand, as do its trends. It had no case like this one, so this counts as unchecked.", "On 14 measured vertical detachment energies (two thirds of them of metal halides' closed-shell anions), ωB97M-V is off by a mean of 0.13 eV (2.7%), but that is too few to judge. It gave no value for 1 more. Its mean signed error is -2.0%, and its largest is 0.22 eV. Its differences between related molecules are 17% off, and 5 of the 5 that are clearly not zero have the right sign. The other methods' mean errors are PBE0-D3(BJ) 11.1% on 14, r²SCAN-D4 15.0% on 14, B2GP-PLYP-D3(BJ) 5.4% on 14, CCSD(T) 1.2% on 14.", "On 16 measured thresholds of dissociative ionisation (of halomethanes, three hydrides and three carbonyls), ωB97M-V is off by a mean of 0.25 eV (2.1%), which passes the limit of 3% that was set beforehand, as do its trends. It had no case like this one, so this counts as unchecked.", "Vertical affinities and the other thresholds have no check of their own."], "check_of_the_search": "120 of these molecules, of up to 25 atoms, were drawn at random and calculated again from other starts, with twice the search. Of 63 main-group ones, 59 kept their ionisation energies and adiabatic affinity within 0.05 eV (about 0.5% of an ionisation energy), and in 1 a value changed by over 0.2 eV or only one search found the ion. Of 57 with a transition metal, 54 kept their ionisation energies and adiabatic affinity within 0.05 eV (about 0.5% of an ionisation energy), and in none a value changed by over 0.2 eV or only one search found the ion.", "check_in_a_second_code": "Psi4 1.11 repeated ωB97M-V's single points for 56 small molecules drawn at random, from its own first guess and with no search for the electronic state. Of 99 adiabatic ionisation energies and affinities, 88 agree within 0.02 eV (about 0.2% of an ionisation energy, or 1% of an affinity), and 9 differ by over 0.1 eV. In 8 of those Psi4's total energies are the higher, as they would be if it stopped in a higher state. The median difference is 0.3 meV. ", "doubts": ["Some of these results are doubtful; see the notes after them."], "ionisation": {"vertical_ionisation_energy": {"eV": {"ωB97M-V": 10.08, "PBE0-D3(BJ)": 10.14, "r²SCAN-D4": 10.09, "B2GP-PLYP-D3(BJ)": 10.28, "CCSD(T)": 10.19}, "agreement": "They agree on its sign, and span 0.20 eV (2% of ωB97M-V's).", "of_which_eV": {"spin–orbit": -0.22}}, "adiabatic_ionisation_energy": {"eV": {"ωB97M-V": 9.61, "PBE0-D3(BJ)": 9.74, "r²SCAN-D4": 9.7, "B2GP-PLYP-D3(BJ)": 9.81, "CCSD(T)": 9.74}, "agreement": "They agree on its sign, and span 0.20 eV (2% of ωB97M-V's).", "of_which_eV": {"zero-point": 0.01, "spin–orbit": -0.01}}, "the_ion's_relaxation_from_the_neutral's_structure_in_ωB97M-V_eV": -0.68, "the_orbital_that_is_emptied_in_ωB97M-V": {"percent_on": {"Ir 5d": 61, "F 2p": 22, "O 2p": 10, "C 2p": 5}, "rms_radius_Å": 1.6, "without_that_electron_it_is_a": "quartet"}}, "attachment": {"vertical_electron_affinity": {"eV": {"ωB97M-V": 2.8, "PBE0-D3(BJ)": 2.8, "r²SCAN-D4": 2.88, "B2GP-PLYP-D3(BJ)": 3.09, "CCSD(T)": 3.03}, "agreement": "They agree on its sign, and span 0.29 eV (10% of ωB97M-V's).", "of_which_eV": {"spin–orbit": -0.06}}, "adiabatic_electron_affinity": {"eV": {"ωB97M-V": 2.95, "PBE0-D3(BJ)": 2.96, "r²SCAN-D4": 3.07, "B2GP-PLYP-D3(BJ)": 3.27, "CCSD(T)": 3.2}, "agreement": "They agree on its sign, and span 0.32 eV (11% of ωB97M-V's).", "of_which_eV": {"zero-point": 0.0, "spin–orbit": -0.05}}, "anion's_vertical_detachment_energy": {"eV": {"ωB97M-V": 3.13, "PBE0-D3(BJ)": 3.1, "r²SCAN-D4": 3.17, "B2GP-PLYP-D3(BJ)": 3.39, "CCSD(T)": 3.33}, "agreement": "They agree on its sign, and span 0.29 eV (9% of ωB97M-V's).", "of_which_eV": {"spin–orbit": -0.05}}, "the_ion's_relaxation_from_the_neutral's_structure_in_ωB97M-V_eV": -0.14, "the_extra_electron's_orbital_in_the_relaxed_anion_in_ωB97M-V": {"percent_on": {"Ir 6s": 53, "Ir 5d": 43}, "rms_radius_Å": 1.6, "without_that_electron_it_is_a": "triplet"}}, "breaking": {"a_threshold_is": "The least energy that an electron has to bring, for two parts at rest in their lowest forms. An ion can appear later than that, since no barrier or rate of breaking is calculated, and attachment happens only at the molecule's resonances, which aren't calculated either. A negative threshold means that the step gives out energy. To break a bond into neutrals or an ion pair, an electron usually has to excite the molecule first, which can take several eV more than the energy given. Only the breaks that are listed were calculated, and another, such as one within a ligand or the loss of H2 or HX, may need less.", "breaks": [{"parts": [{"species": "Ir(CO)", "name": "carbonyliridium", "spins": {"Ir(CO)": "doublet", "Ir(CO)⁺": "triplet", "Ir(CO)⁻": "singlet"}, "in_ωB97M-V_eV": {"adiabatic ionisation energy": 8.41, "adiabatic electron affinity": 0.89}}, {"species": "F", "name": "fluorine atom", "spins": {"F": "doublet", "F⁺": "triplet", "F⁻": "singlet"}, "in_ωB97M-V_eV": {"adiabatic ionisation energy": 17.43, "adiabatic electron affinity": 3.34}}], "thresholds": [{"bond dissociation energy at 0 K": "IrF(CO) → Ir(CO) + F", "eV": {"ωB97M-V": 4.24, "PBE0-D3(BJ)": 4.18, "r²SCAN-D4": 4.34, "B2GP-PLYP-D3(BJ)": 4.02, "CCSD(T)": 4.09}, "agreement": "They agree on its sign, and span 0.32 eV (8% of ωB97M-V's).", "of_which_eV": {"zero-point": -0.05, "spin–orbit": 0.06}}, {"dissociative ionisation": "e⁻ + IrF(CO) → Ir(CO)⁺ + F + 2 e⁻", "eV": {"ωB97M-V": 12.66, "PBE0-D3(BJ)": 12.75, "r²SCAN-D4": 13.07, "B2GP-PLYP-D3(BJ)": 12.78, "CCSD(T)": 12.76}, "agreement": "They agree on its sign, and span 0.41 eV (3% of ωB97M-V's).", "of_which_eV": {"zero-point": -0.06, "spin–orbit": 0.03}, "dissociation_energy_of_IrF(CO)⁺_into_these_in_ωB97M-V_eV": 3.04}, {"dissociative ionisation": "e⁻ + IrF(CO) → Ir(CO) + F⁺ + 2 e⁻", "eV": {"ωB97M-V": 21.67, "PBE0-D3(BJ)": 21.61, "r²SCAN-D4": 21.86, "B2GP-PLYP-D3(BJ)": 21.39, "CCSD(T)": 21.41}, "agreement": "They agree on its sign, and span 0.47 eV (2% of ωB97M-V's).", "of_which_eV": {"zero-point": -0.05, "spin–orbit": 0.06}, "dissociation_energy_of_IrF(CO)⁺_into_these_in_ωB97M-V_eV": 12.06}, {"dissociative attachment": "e⁻ + IrF(CO) → Ir(CO)⁻ + F", "eV": {"ωB97M-V": 3.35, "PBE0-D3(BJ)": 3.0, "r²SCAN-D4": 3.06, "B2GP-PLYP-D3(BJ)": 2.54, "CCSD(T)": 2.65}, "agreement": "They agree on its sign, and span 0.81 eV (24% of ωB97M-V's).", "of_which_eV": {"zero-point": -0.06, "spin–orbit": 0.42}, "dissociation_energy_of_IrF(CO)⁻_into_these_in_ωB97M-V_eV": 6.3}, {"dissociative attachment": "e⁻ + IrF(CO) → Ir(CO) + F⁻", "eV": {"ωB97M-V": 0.91, "PBE0-D3(BJ)": 0.96, "r²SCAN-D4": 1.05, "B2GP-PLYP-D3(BJ)": 0.67, "CCSD(T)": 0.74}, "agreement": "They agree on its sign, and span 0.38 eV (42% of ωB97M-V's).", "of_which_eV": {"zero-point": -0.05, "spin–orbit": 0.06}, "dissociation_energy_of_IrF(CO)⁻_into_these_in_ωB97M-V_eV": 3.86}, {"ion pair": "e⁻ + IrF(CO) → Ir(CO)⁺ + F⁻ + e⁻", "eV": {"ωB97M-V": 9.32, "PBE0-D3(BJ)": 9.53, "r²SCAN-D4": 9.78, "B2GP-PLYP-D3(BJ)": 9.43, "CCSD(T)": 9.42}, "agreement": "They agree on its sign, and span 0.46 eV (5% of ωB97M-V's).", "of_which_eV": {"zero-point": -0.06, "spin–orbit": 0.04}}]}, {"parts": [{"species": "IrF", "name": "iridium monofluoride", "spins": {"IrF": "triplet", "IrF⁺": "quartet", "IrF⁻": "quartet"}, "in_ωB97M-V_eV": {"adiabatic ionisation energy": 9.34, "adiabatic electron affinity": 1.61}}, {"species": "CO", "name": "carbon monoxide", "spins": {"CO": "singlet", "CO⁺": "doublet"}, "in_ωB97M-V_eV": {"adiabatic ionisation energy": 14.21}, "notes": ["No form of CO⁻ was found that holds its electron and lies less than 1 eV above CO, in ωB97X-D3(BJ) and without zero-point energy."]}], "thresholds": [{"bond dissociation energy at 0 K": "IrF(CO) → IrF + CO", "eV": {"ωB97M-V": 2.55, "PBE0-D3(BJ)": 3.06, "r²SCAN-D4": 3.15, "B2GP-PLYP-D3(BJ)": 2.96, "CCSD(T)": 2.76}, "agreement": "They agree on its sign, and span 0.60 eV (24% of ωB97M-V's).", "of_which_eV": {"zero-point": -0.1, "spin–orbit": -0.39}}, {"dissociative ionisation": "e⁻ + IrF(CO) → IrF⁺ + CO + 2 e⁻", "eV": {"ωB97M-V": 11.89, "PBE0-D3(BJ)": 12.4, "r²SCAN-D4": 12.65, "B2GP-PLYP-D3(BJ)": 12.39, "CCSD(T)": 12.14}, "agreement": "They agree on its sign, and span 0.76 eV (6% of ωB97M-V's).", "of_which_eV": {"zero-point": -0.1, "spin–orbit": -0.27}, "dissociation_energy_of_IrF(CO)⁺_into_these_in_ωB97M-V_eV": 2.28}, {"dissociative ionisation": "e⁻ + IrF(CO) → IrF + CO⁺ + 2 e⁻", "eV": {"ωB97M-V": 16.77, "PBE0-D3(BJ)": 17.04, "r²SCAN-D4": 16.99, "B2GP-PLYP-D3(BJ)": 16.98, "CCSD(T)": 16.76}, "agreement": "They agree on its sign, and span 0.28 eV (2% of ωB97M-V's).", "of_which_eV": {"zero-point": -0.1, "spin–orbit": -0.39}, "dissociation_energy_of_IrF(CO)⁺_into_these_in_ωB97M-V_eV": 7.16}, {"dissociative attachment": "e⁻ + IrF(CO) → IrF⁻ + CO", "eV": {"ωB97M-V": 0.94, "PBE0-D3(BJ)": 1.34, "r²SCAN-D4": 1.37, "B2GP-PLYP-D3(BJ)": 1.21, "CCSD(T)": 0.86}, "agreement": "They agree on its sign, and span 0.51 eV (54% of ωB97M-V's).", "of_which_eV": {"zero-point": -0.11, "spin–orbit": 0.01}, "dissociation_energy_of_IrF(CO)⁻_into_these_in_ωB97M-V_eV": 3.9}, {"ion pair": "e⁻ + IrF(CO) → IrF⁻ + CO⁺ + e⁻", "eV": {"ωB97M-V": 15.16, "PBE0-D3(BJ)": 15.31, "r²SCAN-D4": 15.21, "B2GP-PLYP-D3(BJ)": 15.23, "CCSD(T)": 14.86}, "agreement": "They agree on its sign, and span 0.45 eV (3% of ωB97M-V's).", "of_which_eV": {"zero-point": -0.11, "spin–orbit": 0.01}}]}], "notes": ["In ωB97M-V the lowest dissociative ionisation here is e⁻ + IrF(CO) → IrF⁺ + CO + 2 e⁻, at 11.89 eV. It's the lowest in the other methods too.", "In ωB97M-V the lowest dissociative attachment here is e⁻ + IrF(CO) → Ir(CO) + F⁻, at 0.91 eV. It's the lowest in the other methods too."]}, "structures": [{"species": "IrF(CO)", "spin": "triplet", "⟨S²⟩_in_ωB97M-V": 2.01, "spins_relaxed": ["singlet", "triplet"], "electronic_energies_of_other_low_spins_over_this_one_eV": {"singlet": {"ωB97M-V": 0.21, "PBE0-D3(BJ)": 0.23, "r²SCAN-D4": 0.22, "B2GP-PLYP-D3(BJ)": 0.25, "note": "This is a mixture of spins (⟨S²⟩ is 0.96 in ωB97M-V), so the pure singlet's gap may differ much. It's probably about twice as large."}}, "starts_relaxed": {"by the learned potential": 66, "by DFT": 11}, "in_ωB97X-D3(BJ)": {"parts": [{"part": "Ir", "count": 1, "Hirshfeld_charge_e": 0.39, "Hirshfeld_spin": 1.98}, {"part": "F", "count": 1, "distances_Å": {"Ir–F": 1.938}, "Hirshfeld_charge_e": -0.35, "Hirshfeld_spin": 0.02}, {"part": "CO", "count": 1, "distances_Å": {"Ir–C": 1.855}, "Hirshfeld_charge_e": -0.05, "Hirshfeld_spin": 0.0}], "angles_degrees": {"C–Ir–F": [180]}, "zero_point_energy_eV": 0.278, "harmonic_wavenumbers_cm⁻¹": "92 94 499 500 538 604 2150", "atoms_Å": "Ir 0.000 0.000 0.000; F -1.266 -1.341 -0.595; C 1.213 1.281 0.572; O 1.959 2.071 0.924"}}, {"species": "IrF(CO)⁺", "spin": "doublet", "⟨S²⟩_in_ωB97M-V": 0.76, "spins_relaxed": ["doublet", "quartet"], "electronic_energies_of_other_low_spins_over_this_one_eV": {"quartet": {"ωB97M-V": 0.17, "PBE0-D3(BJ)": 0.21, "r²SCAN-D4": 0.31, "B2GP-PLYP-D3(BJ)": 0.26}}, "starts_relaxed": {"by the learned potential": 32, "by DFT": 10}, "in_ωB97X-D3(BJ)": {"parts": [{"part": "Ir", "count": 1, "Hirshfeld_charge_e": 0.78, "Hirshfeld_spin": 0.89}, {"part": "F", "count": 1, "distances_Å": {"Ir–F": 1.807}, "Hirshfeld_charge_e": -0.07, "Hirshfeld_spin": 0.12}, {"part": "CO", "count": 1, "distances_Å": {"Ir–C": 1.857}, "Hirshfeld_charge_e": 0.29, "Hirshfeld_spin": -0.01}], "angles_degrees": {"C–Ir–F": [96]}, "zero_point_energy_eV": 0.284, "harmonic_wavenumbers_cm⁻¹": "148 416 477 505 733 2297", "atoms_Å": "Ir 0.000 0.000 0.000; F -1.631 -0.334 0.703; C 0.450 1.345 1.200; O 0.693 2.152 1.938"}}, {"species": "IrF(CO)⁻", "spin": "doublet", "⟨S²⟩_in_ωB97M-V": 0.76, "spins_relaxed": ["doublet", "quartet"], "starts_relaxed": {"by the learned potential": 18, "by DFT": 6}, "in_ωB97X-D3(BJ)": {"parts": [{"part": "Ir", "count": 1, "Hirshfeld_charge_e": -0.21, "Hirshfeld_spin": 1.06}, {"part": "F", "count": 1, "distances_Å": {"Ir–F": 2.002}, "Hirshfeld_charge_e": -0.43, "Hirshfeld_spin": 0.01}, {"part": "CO", "count": 1, "distances_Å": {"Ir–C": 1.777}, "Hirshfeld_charge_e": -0.36, "Hirshfeld_spin": -0.06}], "angles_degrees": {"C–Ir–F": [180]}, "zero_point_energy_eV": 0.278, "harmonic_wavenumbers_cm⁻¹": "107 108 503 584 585 626 1974", "atoms_Å": "Ir 0.000 0.000 0.000; F -1.314 -1.379 -0.617; C 1.167 1.224 0.549; O 1.937 2.031 0.911"}}], "notes_on_the_results": {"doubts": ["ωB97M-V is 0.70 eV from CCSD(T) for e⁻ + IrF(CO) → Ir(CO)⁻ + F, so the main value is unsure.", "The spin–orbit shift, which is only rough for a transition metal's ions, is 0.42 eV for e⁻ + IrF(CO) → Ir(CO)⁻ + F (and over 0.3 eV for 2 more thresholds)."]}, "run_times": ["search over shapes, conformers and spins, with the learned potential OrbMol-v2, 2 runs (3 to 4 atoms): 11 to 29 s each on 4 vCPUs (AMD EPYC, Intel Xeon).", "ωB97X-D3(BJ) relaxations of a neutral species, with its vibrations, and its single points in four functionals and with spin–orbit coupling, and its ions at that structure, its Hartree–Fock orbitals and its dipole in small fields, in PySCF, 5 runs (1 to 4 atoms): 14 to 881 s each on 4 vCPUs (AMD EPYC).", "CCSD(T) in a quadruple-zeta basis, in PySCF, 6 runs (4 atoms): 262 to 386 s each on 16 vCPUs (AMD EPYC, Intel Xeon).", "search over the ions' shapes, conformers and spins, with the learned potential OrbMol-v2, 2 runs (3 to 4 atoms): 16 to 24 s each on 4 vCPUs (AMD EPYC).", "ωB97X-D3(BJ) relaxations of a cation, with its vibrations, and its single points in four functionals and with spin–orbit coupling, in PySCF, 5 runs (1 to 4 atoms): 10 to 750 s each on 4 vCPUs (AMD EPYC).", "ωB97X-D3(BJ) relaxations of an anion, with its vibrations, and its single points in four functionals and with spin–orbit coupling, in PySCF, 4 runs (1 to 4 atoms): 13 to 484 s each on 4 vCPUs (AMD EPYC).", "CCSD(T) in a quadruple-zeta basis, in PySCF, 9 runs (2 to 3 atoms): 80 to 215 s each on 8 vCPUs (AMD EPYC, Intel Xeon).", "CCSD(T) in a quadruple-zeta basis, in PySCF, 5 runs (1 to 2 atoms): 7 to 11 s each on 4 vCPUs (AMD EPYC).", "ωB97X-D3(BJ) relaxations of an anion, in PySCF (2 atoms): 14 s on 4 vCPUs (AMD EPYC)."]}